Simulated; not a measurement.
{"formula": "Ta5Cr4Ru", "space_group": "P4/mmm", "property": "Mössbauer parameters", "of": {"nucleus": "99Ru"}, "method": {"name": "r²SCAN", "program": "dft", "known_error": "In our tests its isomer shifts missed 11 measured ones by 0.06 mm/s on average, of a range of 1.9."}, "notes": ["The parameters are for atoms at rest. Velocities are for the γ ray of 89.4 keV. The coupling is eQVzz, for the excited level's tabulated quadrupole moment Q of +231 mb (Stone, IAEA, INDC(NDS)-0833, 2021).", "The hyperfine field rests on the calculated magnetic order, leaves out its orbital and dipolar parts, which can be as large, and isn't given as a value. In our tests on two oxides, with parallel spins, it was 0.9 and 2.9 times the measured one.", "The isomer shift is against Ru metal, from the density at the nucleus by a straight line that is fitted to the measured shifts of 11 sites. Four of those are complex ions, which we calculated in salts of our own choice. We haven't compared this nucleus's calculated couplings with measured ones.", "Spin–orbit coupling is left out, which can move the gradients at and beside Ta. In our tests it moved some heavy elements' by next to nothing, and Bi's in Bi₂Se₃ by over half.", "The gradients are those of the magnetic state, whose order, uneven filling of the orbitals or slight distortion can give a site a gradient or an asymmetry that the structure's symmetry forbids.", "The remaining notes are on the crystal's structure and ground state.", "r²SCAN puts the magnetic metals Cr, Fe and Co too low in energy beside many of their compounds, so one that has been made can seem unstable, most of all where that element is among its competing phases.", "r²SCAN can give a metal moments that are too large, or that the real one lacks, and can choose the wrong order."], "caution": "The crystal's structure or ground state is in some doubt; see the notes after the results.", "values": {"sites": {"Ru": {"isomer_shift_mm_per_s": 0.02, "quadrupole_coupling_mm_per_s": -0.21, "Vzz_1e21_V_per_m2": -2.69, "asymmetry": 0, "Vzz_axis": "along c", "contact_hyperfine_field_T": null}}}, "structure": {"cell": {"a": 3.095, "c": 15.612}, "sites": [["Ta", "1a", 0, 0, 0], ["Ta", "2g", 0, 0, 0.1998], ["Ta", "2g", 0, 0, 0.3952], ["Cr", "2h", 0.5, 0.5, 0.1002], ["Cr", "2h", 0.5, 0.5, 0.2992], ["Ru", "1d", 0.5, 0.5, 0.5]], "relaxed_in": "r²SCAN", "starting_structure": "a calculated one from the Alexandria database"}, "ground_state": {"method": "r²SCAN", "program": "dft", "energy_above_hull_meV_per_atom": 69, "magnetic_order": "antiferromagnetic", "kind_of_order_is_decided_in_this_method": false}, "notes_on_the_results": {"notes": ["At Ru the calculation gives a contact hyperfine field of zero.", "By Löwdin's projections, Ru's d orbitals hold 7.34 electrons, and dxy + dx²−y² − (dxz + dyz)/2 − dz² is +0.05, with z along the axis of Vzz. These counts move charge from anions to cations, so they compare only between sites with like neighbours, and to about 0.03 electron. A positive imbalance makes Vzz more positive, but uneven p orbitals, which aren't counted, often outweigh it.", "The remaining notes are on the crystal's structure and ground state.", "The magnetic order is undecided, since the lowest states are too close to rank with confidence."]}, "run_times": {"this_property": ["r²SCAN single point with electric field gradients, 2 runs (10 atoms, spin-polarised): 91 s (1,350 k-points) and 3.2 min (2,646 k-points) on 16 vCPUs (AMD EPYC).", "r²SCAN single point (10 atoms, 576 k-points, spin-polarised): 2.8 min on 4 vCPUs (AMD EPYC).", "Together these used 88 vCPU-minutes."]}}